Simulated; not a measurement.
{"formula": "CoAs2", "space_group": "Pnnm", "property": "band gap", "method": {"name": "HSE06, without phonons or spin–orbit coupling", "program": "dft", "known_error": "In our tests HSE06 closed several narrow gaps, of up to 0.3 eV, and an optical one of 0.75 eV. A zero can also be false where the real crystal has a lower symmetry."}, "notes": ["The remaining notes are on the crystal's structure and ground state.", "A measured crystal that otherwise matches it is reported with a distortion to a lower symmetry, which the calculated one lacks.", "A real form can lie above another if it is made at high pressure or temperature. DFT can also misrank two forms, as r²SCAN puts rutile above anatase, and hcp Co above bcc.", "r²SCAN puts the magnetic metals Cr, Fe and Co too low in energy beside many of their compounds, so one that has been made can seem unstable, most of all where that element is among its competing phases."], "structure": {"cell": {"a": 5.068, "b": 5.857, "c": 3.103}, "sites": [["Co", "2a", 0, 0, 0], ["As", "4g", 0.1874, 0.3655, 0]], "relaxed_in": "r²SCAN", "starting_structure": "a calculated one from the Materials Project"}, "values": {"band_gap_eV": 0.0}, "measured": ["Measured on CoAs2 (P21/c): band gap 0.35 eV (thermal gap, approximate)."], "ground_state": {"method": "r²SCAN", "program": "dft", "energy_above_hull_meV_per_atom": 20, "band_gap_eV": 0.0, "magnetic_order": "none"}, "notes_on_the_results": {"notes": ["The remaining notes are on the crystal's structure and ground state.", "The crystal lies 20 meV per atom above another structure of this formula, a measured one (COD 9009908) in space group P2_1/c."]}, "run_times": {"this_property": ["HSE06 single point with band energies (6 atoms, 250 k-points, bands at 9 k-points): 2.4 min on 16 vCPUs (AMD EPYC)."]}}